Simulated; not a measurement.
{"material": "amorphous SiO₂/largely crystalline HfO₂ with an oxide layer of 50% Al and 50% B", "family": "dipole layers between amorphous silica and largely crystalline hafnia", "design": {"dopant": "Al", "codopant": "B", "share": 50}, "added_cations_1e14_per_cm2": {"Al": 3.63, "B": 3.63}, "method": "Learned potentials made this structure. NEP89 quenched the two films, and PET-MAD relaxed them, and then, with every mass set to 25 u, melted the middle of the stack at 5000 K, held it at 3200 K for 4.5 ps, cooled it to 1400 K in 9 ps and then to 100 K, and relaxed it. r²SCAN at 500 eV (PAW, Γ point, dipole correction) then relaxed it for up to 12 steps, towards 0.12 eV/Å. Atoms tagged 0 stayed where the potentials put them, and those tagged 2 moved as one body. The undoped stacks' and crystalline oxides' values were calculated beforehand in the DFT code, with the same PAW files. A threshold shift is the vacuum step of a blank, which is the same stack with a layer of HfO₂, less this stack's.", "check_against_measurements": "This method missed its check: for six elements, differences between mean shifts were 0.32 V off, where 0.25 was allowed and predicting no change gives 0.44. That supports a large change's direction, and not its size. The other quantities are unchecked. Measured with Al alone, in other stacks: +40 mV for each 10¹⁴/cm² (Suarez-Segovia et al., IEEE Electron Device Letters), and +0.12 V for 0.56 nm of its oxide (Zheng et al., IEEE Transactions on Electron Devices, 2022). No measured shift was compared for B.", "limits": "There is no silicon channel, gate metal or fixed charge, and the layer was put at the interface by hand. The potentials have no explicit long-range electrostatics. PET-MAD's energies favour large dipoles more than r²SCAN's do, so it probably exaggerates differences between layers. The slab's free faces can set its gap. The melt's height is fixed by an assumed volume for each oxide, which the added thickness mostly repeats.", "note": "This is one small glass. Its step scatters from glass to glass by 0.6 to 1.2 V, depending on the layer, so only the mean of many is a prediction. A state's shares are as the DFT code divides it among the atoms, and another division would give other shares.", "zero_of_the_shifts": "The blank only adds HfO₂ to HfO₂, which should shift nothing, yet its vacuum step lies 0.26 ± 0.05 V from that of the stack with no layer, for an unknown cause. So the zero of these shifts is unsure by about that much, and those from the blank were mostly more negative than the measured ones.", "threshold_shift_of_all_cells_V": {"mean": 0.003, "standard_error": 0.094, "cells": 128, "mean_from_the_stack_with_no_layer": 0.268}, "r2SCAN": {"vacuum_step_hafnia_less_silica_eV": -0.26, "slab_gap_eV": 4.22, "highest_filled_state_shares": {"O": 0.95, "Si": 0.0, "Hf": 0.05, "Al": 0.0, "B": 0.0}, "lowest_empty_state_shares": {"O": 0.65, "Si": 0.27, "Hf": 0.04, "Al": 0.03, "B": 0.01}, "threshold_shift_V": -0.885, "largest_force_left_eV_per_angstrom": 0.07, "dopants": {"Al": {"effective_coordination_number": 3.81, "oxygen_bond_angstrom": 1.777, "share_of_its_oxygens_on_Si": 0.33, "share_of_its_oxygens_on_Hf": 0.6}, "B": {"effective_coordination_number": 2.75, "oxygen_bond_angstrom": 1.342, "share_of_its_oxygens_on_Si": 0.55, "share_of_its_oxygens_on_Hf": 0.36}}, "Si_O_Si_bridges": 41, "oxygens_on_one_Si": 14, "O_O_bonds": 0}, "structure_from_the_learned_potentials": {"cell_angstrom": [10.5, 10.5, 29.0], "elements": "O O O O O O O O O Si O O Si Si O Si Si Si O O O O O O O Si O O O O O Si O O O O O O O O O O Si Si Si O Si O O O Si O O O Si Si O O Si Si Si O Si O Si Si O O Si O Si Si O Hf O O Hf Hf Hf O O Hf Hf O O O O Hf O O O O Hf Hf Hf Hf Hf O O O O Hf Hf O O O Hf O Hf O O O Hf Hf O O Hf O O Hf O Hf O O O Hf Hf O O O O O O Hf O O O O O O O O O O O Al B B O O O O O O O B Al O O Al O Al B O", "tags": "01101110110101000101001000100111001000011100110111111101000100000100111121112212122111121122111111222112222212221121222222121221111122122212111111111111111111111111", "positions_angstrom": [[2.528, 2.356, 8.033], [2.623, 8.085, 11.111], [9.251, 0.342, 10.819], [9.384, 2.866, 5.76], [4.374, 2.412, 13.405], [9.37, 2.861, 12.56], [7.643, 8.944, 12.766], [5.701, 1.542, 8.419], [5.55, 1.836, 11.082], [1.534, 8.281, 9.966], [9.777, 0.232, 6.03], [0.139, 7.615, 10.425], [1.121, 2.605, 8.807], [7.266, 9.94, 13.995], [4.651, 5.591, 5.491], [5.046, 5.304, 8.645], [5.757, 1.38, 6.806], [10.276, 0.099, 9.638], [10.267, 6.33, 7.846], [6.314, 0.618, 13.42], [6.161, 8.542, 8.148], [0.676, 4.146, 8.651], [2.327, 6.52, 13.542], [8.3, 8.687, 6.479], [2.06, 7.514, 8.631], [2.782, 2.344, 6.415], [0.866, 9.906, 13.234], [6.246, 7.569, 5.705], [6.214, 5.723, 7.613], [8.98, 6.759, 12.219], [1.221, 9.863, 9.725], [10.122, 6.299, 11.186], [2.756, 3.814, 5.727], [6.211, 10.37, 6.331], [7.812, 2.54, 9.993], [10.495, 1.789, 7.966], [9.468, 9.701, 8.485], [2.093, 6.323, 6.322], [4.251, 1.66, 6.193], [4.952, 9.073, 10.547], [0.537, 1.887, 10.18], [7.039, 7.552, 10.614], [6.706, 8.83, 6.651], [8.045, 3.649, 6.347], [3.839, 8.955, 11.726], [2.811, 0.259, 14.872], [3.29, 5.213, 6.309], [4.355, 8.138, 13.039], [8.723, 0.111, 14.548], [4.852, 6.637, 9.548], [2.197, 0.306, 13.367], [5.567, 3.992, 9.472], [3.292, 10.383, 12.229], [6.652, 6.462, 13.128], [1.117, 7.121, 7.36], [5.754, 1.993, 12.691], [1.428, 1.684, 5.766], [7.371, 4.934, 5.519], [9.78, 4.975, 8.612], [2.928, 3.017, 13.711], [6.162, 5.963, 6.008], [6.855, 2.518, 6.37], [9.676, 9.382, 6.914], [8.59, 4.231, 7.787], [10.389, 1.69, 6.334], [5.78, 7.982, 9.65], [3.717, 4.89, 7.84], [0.492, 8.458, 6.669], [3.707, 7.147, 14.146], [9.386, 5.293, 10.14], [6.212, 2.482, 9.717], [7.504, 7.456, 12.166], [3.545, 9.122, 23.509], [3.268, 4.27, 17.16], [9.023, 5.199, 17.828], [1.842, 1.905, 13.236], [1.796, 2.722, 23.079], [1.796, 7.971, 23.077], [8.357, 3.683, 14.006], [7.048, 6.682, 23.446], [2.632, 2.492, 17.868], [3.545, 5.307, 21.978], [5.296, 7.97, 23.078], [6.953, 5.047, 15.04], [8.066, 2.735, 15.754], [6.52, 8.104, 19.279], [7.1, 5.571, 19.82], [0.05, 0.057, 21.978], [0.209, 7.877, 19.394], [0.031, 2.683, 19.058], [0.044, 3.872, 23.502], [5.295, 9.437, 21.689], [1.758, 1.431, 19.415], [5.165, 9.705, 19.377], [5.294, 6.399, 19.201], [0.048, 9.398, 18.027], [7.174, 4.348, 17.196], [8.799, 8.2, 17.778], [0.047, 6.683, 23.445], [3.547, 1.432, 23.451], [1.797, 4.186, 21.687], [6.887, 8.393, 17.129], [1.818, 1.264, 16.238], [8.798, 9.441, 21.685], [1.798, 1.46, 21.497], [8.799, 6.712, 21.491], [8.796, 2.72, 23.072], [0.047, 9.124, 23.503], [8.602, 1.466, 19.328], [7.043, 3.871, 23.498], [5.293, 1.458, 21.491], [7.047, 1.431, 23.442], [8.849, 6.716, 19.317], [2.057, 6.796, 19.232], [5.296, 6.709, 21.494], [0.291, 10.032, 16.025], [5.294, 2.721, 23.072], [8.795, 4.189, 21.684], [8.802, 1.461, 21.489], [0.046, 5.306, 21.977], [1.799, 6.708, 21.494], [7.046, 0.054, 21.976], [0.006, 0.187, 19.78], [3.546, 3.874, 23.505], [1.782, 7.952, 17.448], [7.045, 5.306, 21.977], [3.546, 0.056, 21.983], [10.451, 5.464, 19.901], [5.191, 4.237, 17.657], [7.652, 2.926, 18.494], [3.542, 5.408, 19.815], [5.476, 9.743, 17.488], [1.799, 9.435, 21.685], [8.797, 7.973, 23.074], [7.015, 0.246, 19.848], [3.546, 6.681, 23.449], [0.046, 1.432, 23.449], [5.294, 4.187, 21.683], [3.862, 7.983, 19.429], [7.047, 9.122, 23.502], [0.148, 2.148, 15.828], [3.5, 0.316, 19.884], [9.673, 5.312, 14.463], [6.464, 6.458, 17.347], [2.636, 4.319, 12.813], [10.237, 9.538, 14.473], [1.933, 5.476, 12.759], [6.154, 5.847, 14.262], [4.814, 6.014, 14.563], [0.84, 5.572, 11.943], [8.955, 0.458, 17.597], [3.535, 6.416, 17.324], [9.831, 7.815, 14.626], [6.808, 8.998, 15.211], [6.754, 3.206, 13.006], [9.741, 6.568, 14.462], [10.486, 4.356, 18.523], [3.194, 7.905, 15.479], [1.703, 0.148, 17.91], [9.181, 2.096, 11.03], [2.833, 3.307, 15.351], [9.152, 1.268, 16.019], [2.838, 7.47, 16.722], [1.515, 5.038, 17.93]]}, "structure_after_r2SCAN": {"cell_angstrom": [10.5, 10.5, 29.0], "elements": "O O O O O O O O O Si O O Si Si O Si Si Si O O O O O O O Si O O O O O Si O O O O O O O O O O Si Si Si O Si O O O Si O O O Si Si O O Si Si Si O Si O Si Si O O Si O Si Si O Hf O O Hf Hf Hf O O Hf Hf O O O O Hf O O O O Hf Hf Hf Hf Hf O O O O Hf Hf O O O Hf O Hf O O O Hf Hf O O Hf O O Hf O Hf O O O Hf Hf O O O O O O Hf O O O O O O O O O O O Al B B O O O O O O O B Al O O Al O Al B O", "tags": "01101110110101000101001000100111001000011100110111111101000100000100111121112212122111121122111111222112222212221121222222121221111122122212111111111111111111111111", "positions_angstrom": [[2.528, 2.356, 8.033], [2.653, 8.131, 11.063], [9.225, 0.347, 10.802], [9.384, 2.866, 5.76], [4.406, 2.54, 13.396], [9.396, 2.934, 12.492], [7.578, 8.948, 12.56], [5.701, 1.542, 8.419], [5.438, 1.888, 11.007], [1.526, 8.291, 9.957], [9.777, 0.232, 6.03], [0.149, 7.606, 10.447], [1.121, 2.605, 8.807], [7.194, 9.98, 13.756], [4.651, 5.591, 5.491], [5.046, 5.304, 8.645], [5.757, 1.38, 6.806], [10.275, 0.127, 9.635], [10.267, 6.33, 7.846], [6.226, 0.648, 13.224], [6.161, 8.542, 8.148], [0.676, 4.146, 8.651], [2.263, 6.671, 13.427], [8.3, 8.687, 6.479], [2.06, 7.514, 8.631], [2.782, 2.344, 6.415], [0.807, 10.094, 12.925], [6.246, 7.569, 5.705], [6.214, 5.723, 7.613], [8.924, 6.719, 12.18], [1.205, 9.861, 9.694], [10.104, 6.284, 11.178], [2.756, 3.814, 5.727], [6.211, 10.37, 6.331], [7.786, 2.521, 9.972], [10.495, 1.789, 7.966], [9.468, 9.701, 8.485], [2.093, 6.323, 6.322], [4.251, 1.66, 6.193], [5.004, 9.091, 10.505], [0.536, 1.85, 10.157], [7.065, 7.475, 10.485], [6.706, 8.83, 6.651], [8.045, 3.649, 6.347], [3.844, 9.061, 11.636], [2.684, 0.416, 14.62], [3.29, 5.213, 6.309], [4.326, 8.319, 12.993], [8.644, 0.167, 14.22], [4.815, 6.644, 9.525], [2.145, 0.482, 13.094], [5.58, 4.009, 9.453], [3.275, 10.516, 12.007], [6.528, 6.487, 12.968], [1.117, 7.121, 7.36], [5.721, 2.075, 12.594], [1.428, 1.684, 5.766], [7.371, 4.934, 5.519], [9.78, 4.975, 8.612], [2.938, 3.146, 13.567], [6.162, 5.963, 6.008], [6.855, 2.518, 6.37], [9.676, 9.382, 6.914], [8.59, 4.231, 7.787], [10.389, 1.69, 6.334], [5.776, 7.964, 9.618], [3.717, 4.89, 7.84], [0.492, 8.458, 6.669], [3.632, 7.312, 14.049], [9.376, 5.284, 10.129], [6.192, 2.495, 9.696], [7.457, 7.43, 12.052], [3.202, 9.143, 23.181], [2.985, 4.353, 17.034], [8.73, 5.267, 17.519], [1.884, 2.09, 12.918], [1.453, 2.743, 22.751], [1.453, 7.992, 22.748], [8.328, 3.76, 13.898], [6.704, 6.702, 23.117], [2.364, 2.557, 17.66], [3.202, 5.328, 21.65], [4.953, 7.991, 22.749], [6.796, 5.055, 14.864], [7.916, 2.71, 15.502], [6.192, 8.14, 18.991], [6.787, 5.584, 19.45], [-0.294, 0.078, 21.65], [-0.1, 7.934, 19.105], [-0.294, 2.724, 18.731], [-0.3, 3.893, 23.174], [4.951, 9.458, 21.361], [1.427, 1.473, 19.125], [4.819, 9.738, 19.072], [4.963, 6.426, 18.868], [-0.218, 9.447, 17.723], [6.884, 4.453, 17.013], [8.52, 8.258, 17.502], [-0.296, 6.704, 23.117], [3.204, 1.453, 23.123], [1.453, 4.207, 21.359], [6.608, 8.482, 16.882], [1.628, 1.355, 15.99], [8.455, 9.462, 21.357], [1.455, 1.48, 21.169], [8.456, 6.733, 21.163], [8.453, 2.741, 22.744], [-0.296, 9.145, 23.175], [8.281, 1.466, 19.005], [6.7, 3.892, 23.17], [4.949, 1.479, 21.163], [6.704, 1.452, 23.114], [8.535, 6.78, 19.013], [1.707, 6.841, 18.955], [4.953, 6.73, 21.165], [0.116, 10.194, 15.716], [4.951, 2.742, 22.744], [8.452, 4.21, 21.356], [8.458, 1.482, 21.161], [-0.298, 5.327, 21.649], [1.455, 6.729, 21.166], [6.703, 0.075, 21.648], [-0.32, 0.216, 19.463], [3.203, 3.894, 23.176], [1.471, 8.007, 17.15], [6.702, 5.327, 21.649], [3.203, 0.076, 21.654], [10.128, 5.504, 19.581], [4.912, 4.414, 17.527], [7.353, 2.949, 18.204], [3.183, 5.403, 19.464], [5.146, 9.793, 17.189], [1.456, 9.456, 21.357], [8.454, 7.994, 22.745], [6.696, 0.264, 19.507], [3.202, 6.702, 23.121], [-0.297, 1.452, 23.12], [4.95, 4.208, 21.354], [3.516, 8.005, 19.129], [6.703, 9.143, 23.174], [-0.012, 2.268, 15.537], [3.164, 0.344, 19.571], [9.584, 5.422, 14.471], [6.198, 6.558, 17.029], [2.78, 4.503, 12.709], [10.178, 9.652, 14.143], [1.951, 5.574, 12.686], [6.024, 5.902, 14.116], [4.716, 6.165, 14.453], [0.803, 5.538, 11.941], [8.71, 0.475, 17.268], [3.24, 6.482, 17.046], [9.875, 7.919, 14.389], [6.716, 9.075, 14.977], [6.784, 3.249, 12.803], [9.71, 6.668, 14.368], [10.167, 4.396, 18.204], [3.072, 8.11, 15.334], [1.433, 0.2, 17.632], [9.14, 2.095, 11.023], [2.683, 3.403, 15.181], [9.039, 1.286, 15.72], [2.587, 7.579, 16.494], [1.175, 5.114, 17.616]]}, "run_times": ["melt and quench of 2 cells with the learned potential PET-MAD, 64 runs (164 atoms): 2,103 to 6,297 s each on 4 vCPUs (AMD EPYC, Intel Xeon).", "r²SCAN relaxation, 128 runs (164 atoms): 118 to 925 s each on 16 vCPUs (AMD EPYC, Intel Xeon).", "HSE06 single point, 4 runs (164 atoms): 369 to 558 s each on 16 vCPUs (AMD EPYC)."]}